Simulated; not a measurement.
{"material": "amorphous SiO₂/largely crystalline HfO₂ with an oxide layer of 50% Nb and 50% Zr", "family": "dipole layers between amorphous silica and largely crystalline hafnia", "design": {"dopant": "Nb", "codopant": "Zr", "share": 50}, "added_cations_1e14_per_cm2": {"Nb": 3.63, "Zr": 3.63}, "method": "Learned potentials made this structure. NEP89 quenched the two films, and PET-MAD relaxed them, and then, with every mass set to 25 u, melted the middle of the stack at 5000 K, held it at 3200 K for 4.5 ps, cooled it to 1400 K in 9 ps and then to 100 K, and relaxed it. r²SCAN at 500 eV (PAW, Γ point, dipole correction) then relaxed it for up to 12 steps, towards 0.12 eV/Å. Atoms tagged 0 stayed where the potentials put them, and those tagged 2 moved as one body. The undoped stacks' and crystalline oxides' values were calculated beforehand in the DFT code, with the same PAW files. A threshold shift is the vacuum step of a blank, which is the same stack with a layer of HfO₂, less this stack's.", "check_against_measurements": "This method missed its check: for six elements, differences between mean shifts were 0.32 V off, where 0.25 was allowed and predicting no change gives 0.44. That supports a large change's direction, and not its size. The other quantities are unchecked. No measured shift was compared for Nb. No measured shift was compared for Zr.", "limits": "There is no silicon channel, gate metal or fixed charge, and the layer was put at the interface by hand. The potentials have no explicit long-range electrostatics. PET-MAD's energies favour large dipoles more than r²SCAN's do, so it probably exaggerates differences between layers. The slab's free faces can set its gap. The melt's height is fixed by an assumed volume for each oxide, which the added thickness mostly repeats.", "note": "This is one small glass. Its step scatters from glass to glass by 0.6 to 1.2 V, depending on the layer, so only the mean of many is a prediction. A state's shares are as the DFT code divides it among the atoms, and another division would give other shares.", "zero_of_the_shifts": "The blank only adds HfO₂ to HfO₂, which should shift nothing, yet its vacuum step lies 0.26 ± 0.05 V from that of the stack with no layer, for an unknown cause. So the zero of these shifts is unsure by about that much, and those from the blank were mostly more negative than the measured ones. This layer's mean shift is negative from the blank and positive from the stack with no layer, so the calculation doesn't show which way it moves a threshold.", "threshold_shift_of_all_cells_V": {"mean": -0.132, "standard_error": 0.067, "cells": 126, "mean_from_the_stack_with_no_layer": 0.133}, "r2SCAN": {"vacuum_step_hafnia_less_silica_eV": -0.068, "slab_gap_eV": 3.216, "highest_filled_state_shares": {"Si": 0.0, "O": 0.95, "Hf": 0.05, "Zr": 0.0, "Nb": 0.0}, "lowest_empty_state_shares": {"Si": 0.02, "O": 0.3, "Hf": 0.02, "Zr": 0.03, "Nb": 0.64}, "threshold_shift_V": -0.328, "largest_force_left_eV_per_angstrom": 0.081, "dopants": {"Nb": {"effective_coordination_number": 4.78, "oxygen_bond_angstrom": 1.93, "share_of_its_oxygens_on_Si": 0.26, "share_of_its_oxygens_on_Hf": 0.58}, "Zr": {"effective_coordination_number": 5.3, "oxygen_bond_angstrom": 2.086, "share_of_its_oxygens_on_Si": 0.1, "share_of_its_oxygens_on_Hf": 0.7}}, "Si_O_Si_bridges": 42, "oxygens_on_one_Si": 12, "O_O_bonds": 0}, "structure_from_the_learned_potentials": {"cell_angstrom": [10.5, 10.5, 31.0], "elements": "Si O O Si Si Si Si O O Si Si O Si O O O O O O Si O O Si O O O O Si O Si O Si O O O O O O Si O O O Si O Si O Si Si O Si O Si Si O O Si O O O O O O O Si O Si O O O O O O O O O O Hf O O O O O O Hf Hf O Hf Hf Hf Hf O Hf O O Hf Hf Hf O O O O O O Hf Hf O O O O O O O Hf O O Hf O O O O O Hf O Hf O O O O O O O Hf O Hf O Hf Hf O O O Hf O Hf Hf O O Zr O O Nb O O O Zr O O O Nb Zr O Zr Nb O O O O Nb O O O", "tags": "11100111110010101000110110011010100010101011100001110010100110110111010111121121121111111211121121112122112111212211122121112212122112112111221111111111111111111111111111", "positions_angstrom": [[2.052, 3.172, 14.134], [3.371, 4.355, 10.818], [3.182, 8.699, 12.359], [3.596, 3.694, 6.885], [5.059, 10.08, 8.705], [9.418, 4.97, 10.972], [2.102, 6.003, 13.146], [0.701, 2.386, 14.617], [3.251, 2.862, 15.129], [1.65, 8.788, 12.942], [6.963, 6.134, 8.473], [6.933, 4.547, 8.763], [0.024, 10.302, 11.355], [4.485, 0.013, 5.495], [8.087, 8.222, 14.13], [4.47, 0.942, 8.009], [2.375, 2.793, 12.592], [0.477, 1.61, 8.152], [4.698, 9.013, 7.558], [1.615, 8.083, 7.344], [3.68, 5.858, 13.259], [10.026, 5.743, 9.641], [4.222, 6.594, 6.838], [0.213, 4.163, 11.535], [8.278, 3.804, 10.8], [10.227, 4.294, 7.494], [6.672, 10.283, 8.872], [4.382, 9.715, 11.932], [4.878, 4.71, 16.786], [5.058, 1.201, 6.492], [8.883, 3.392, 13.562], [3.952, 9.093, 6.094], [9.85, 10.406, 9.914], [4.401, 7.62, 5.558], [2.312, 8.982, 6.135], [0.42, 6.954, 7.272], [1.48, 7.376, 13.727], [8.428, 6.353, 7.77], [4.184, 3.258, 9.934], [5.656, 6.439, 7.581], [0.634, 8.834, 11.666], [4.059, 3.789, 8.433], [2.669, 1.52, 11.637], [3.325, 1.913, 10.221], [7.235, 3.29, 9.684], [4.502, 2.638, 6.041], [7.608, 0.792, 7.973], [0.862, 3.185, 7.969], [8.03, 2.126, 8.844], [7.374, 7.157, 11.359], [1.295, 10.091, 13.833], [1.7, 4.531, 10.813], [9.959, 5.845, 8.011], [2.048, 3.235, 6.869], [7.677, 8.74, 11.626], [10.395, 0.1, 8.406], [6.985, 7.04, 9.794], [1.39, 3.783, 9.396], [3.802, 5.15, 6.237], [4.625, 9.702, 10.286], [3.805, 0.663, 12.376], [8.996, 0.065, 7.544], [1.503, 4.734, 14.044], [5.272, 5.991, 13.356], [0.916, 9.347, 8.145], [0.73, 5.916, 16.684], [5.755, 2.929, 10.309], [5.526, 9.421, 13.103], [6.688, 1.162, 6.657], [1.746, 5.997, 11.56], [2.917, 7.122, 7.753], [8.635, 6.178, 11.763], [6.806, 4.524, 20.525], [3.129, 9.328, 15.642], [1.0, 8.349, 20.918], [6.816, 0.266, 25.505], [9.695, 3.804, 15.306], [5.987, 6.065, 18.444], [8.746, 6.042, 23.865], [9.157, 10.021, 20.714], [8.519, 1.1, 18.564], [10.01, 4.002, 23.124], [0.667, 0.398, 16.895], [10.429, 0.531, 19.122], [10.477, 0.491, 15.067], [6.253, 6.149, 22.574], [6.632, 8.157, 17.885], [6.296, 6.507, 20.54], [0.136, 2.384, 22.051], [5.344, 5.842, 24.374], [9.213, 7.513, 21.739], [5.658, 2.303, 22.484], [9.504, 2.762, 20.464], [3.656, 9.434, 24.333], [7.158, 10.201, 20.674], [10.409, 5.938, 22.568], [7.682, 7.62, 23.159], [2.589, 4.961, 18.862], [0.098, 6.367, 18.129], [6.629, 1.704, 20.711], [6.728, 4.844, 25.349], [1.262, 0.84, 11.322], [0.448, 7.543, 23.629], [5.576, 9.885, 24.314], [3.801, 6.308, 18.016], [6.667, 8.426, 21.529], [7.49, 2.709, 23.415], [4.064, 2.671, 21.238], [5.44, 7.044, 14.582], [1.049, 2.259, 18.777], [2.068, 2.505, 23.25], [10.462, 5.621, 20.526], [2.82, 0.577, 23.077], [6.142, 7.913, 24.485], [8.171, 9.15, 16.952], [9.93, 7.513, 19.724], [3.892, 1.991, 18.225], [6.461, 0.298, 22.698], [4.702, 4.129, 23.352], [0.059, 8.736, 15.738], [3.589, 6.574, 24.877], [2.933, 4.02, 22.384], [4.838, 7.832, 16.95], [2.951, 8.714, 20.359], [8.624, 9.3, 23.776], [9.968, 0.834, 23.22], [3.535, 7.799, 22.023], [8.981, 2.429, 25.454], [1.611, 3.47, 20.89], [1.917, 5.668, 22.842], [4.536, 1.32, 23.901], [0.758, 4.296, 19.104], [7.861, 7.434, 19.433], [8.258, 0.958, 24.335], [4.575, 7.34, 19.782], [10.295, 9.319, 22.474], [8.382, 4.085, 24.55], [0.679, 4.284, 16.862], [8.502, 4.484, 18.277], [3.518, 0.074, 21.256], [2.539, 7.701, 23.632], [1.535, 9.632, 23.381], [7.706, 3.016, 19.606], [2.771, 1.642, 19.799], [0.988, 0.806, 21.024], [6.196, 1.965, 15.462], [7.575, 0.849, 16.706], [6.584, 2.882, 17.787], [5.995, 9.912, 15.957], [4.816, 8.762, 15.197], [6.015, 6.681, 12.098], [6.904, 1.194, 12.723], [2.15, 6.631, 16.466], [1.651, 9.056, 17.187], [6.318, 9.827, 18.93], [10.005, 6.069, 15.555], [9.115, 2.082, 16.133], [8.912, 7.827, 15.669], [7.011, 2.958, 13.827], [9.419, 0.144, 12.493], [4.615, 2.763, 16.603], [7.001, 4.837, 17.24], [10.451, 9.063, 18.521], [8.432, 0.154, 14.824], [2.51, 7.837, 18.581], [5.837, 4.479, 13.475], [7.656, 10.038, 13.047], [7.613, 6.708, 16.633], [7.662, 4.302, 15.553], [2.264, 10.302, 18.938]]}, "structure_after_r2SCAN": {"cell_angstrom": [10.5, 10.5, 31.0], "elements": "Si O O Si Si Si Si O O Si Si O Si O O O O O O Si O O Si O O O O Si O Si O Si O O O O O O Si O O O Si O Si O Si Si O Si O Si Si O O Si O O O O O O O Si O Si O O O O O O O O O O Hf O O O O O O Hf Hf O Hf Hf Hf Hf O Hf O O Hf Hf Hf O O O O O O Hf Hf O O O O O O O Hf O O Hf O O O O O Hf O Hf O O O O O O O Hf O Hf O Hf Hf O O O Hf O Hf Hf O O Zr O O Nb O O O Zr O O O Nb Zr O Zr Nb O O O O Nb O O O", "tags": "11100111110010101000110110011010100010101011100001110010100110110111010111121121121111111211121121112122112111212211122121112212122112112111221111111111111111111111111111", "positions_angstrom": [[2.18, 3.118, 14.143], [3.39, 4.317, 10.818], [3.278, 8.659, 12.371], [3.596, 3.694, 6.885], [5.059, 10.08, 8.705], [9.451, 4.952, 10.973], [2.203, 5.957, 13.152], [0.853, 2.32, 14.658], [3.407, 2.834, 15.114], [1.747, 8.74, 12.946], [6.963, 6.134, 8.473], [6.933, 4.547, 8.763], [0.107, 10.245, 11.35], [4.485, 0.013, 5.495], [8.24, 8.162, 14.131], [4.47, 0.942, 8.009], [2.451, 2.732, 12.595], [0.477, 1.61, 8.152], [4.698, 9.013, 7.558], [1.615, 8.083, 7.344], [3.782, 5.816, 13.244], [10.035, 5.734, 9.638], [4.222, 6.594, 6.838], [0.246, 4.149, 11.534], [8.294, 3.799, 10.803], [10.227, 4.294, 7.494], [6.672, 10.283, 8.872], [4.471, 9.676, 11.94], [5.061, 4.627, 16.797], [5.058, 1.201, 6.492], [9.038, 3.327, 13.575], [3.952, 9.093, 6.094], [9.896, 10.384, 9.924], [4.401, 7.62, 5.558], [2.312, 8.982, 6.135], [0.42, 6.954, 7.272], [1.589, 7.329, 13.735], [8.428, 6.353, 7.77], [4.204, 3.233, 9.925], [5.656, 6.439, 7.581], [0.727, 8.783, 11.665], [4.059, 3.789, 8.433], [2.743, 1.466, 11.635], [3.367, 1.879, 10.211], [7.248, 3.293, 9.684], [4.502, 2.638, 6.041], [7.608, 0.792, 7.973], [0.862, 3.185, 7.969], [8.03, 2.126, 8.844], [7.428, 7.14, 11.355], [1.403, 10.041, 13.836], [1.728, 4.507, 10.817], [9.959, 5.845, 8.011], [2.048, 3.235, 6.869], [7.767, 8.708, 11.633], [10.395, 0.1, 8.406], [7.016, 7.035, 9.793], [1.39, 3.783, 9.396], [3.802, 5.15, 6.237], [4.649, 9.674, 10.278], [3.893, 0.626, 12.371], [8.996, 0.065, 7.544], [1.625, 4.676, 14.045], [5.373, 5.956, 13.357], [0.916, 9.347, 8.145], [0.907, 5.816, 16.696], [5.774, 2.915, 10.299], [5.635, 9.389, 13.087], [6.688, 1.162, 6.657], [1.804, 5.963, 11.575], [2.917, 7.122, 7.753], [8.681, 6.159, 11.766], [6.974, 4.411, 20.471], [3.256, 9.259, 15.676], [1.181, 8.244, 20.917], [7.002, 0.133, 25.517], [9.844, 3.745, 15.326], [6.182, 5.997, 18.434], [8.932, 5.909, 23.877], [9.324, 9.916, 20.733], [8.67, 1.002, 18.557], [10.196, 3.869, 23.136], [0.791, 0.319, 16.936], [10.582, 0.444, 19.133], [10.612, 0.433, 15.111], [6.451, 6.003, 22.576], [6.834, 8.068, 17.908], [6.457, 6.394, 20.556], [0.322, 2.26, 22.064], [5.53, 5.71, 24.387], [9.402, 7.388, 21.755], [5.838, 2.181, 22.505], [9.683, 2.64, 20.468], [3.843, 9.301, 24.345], [7.33, 10.08, 20.71], [10.594, 5.806, 22.588], [7.869, 7.488, 23.171], [2.765, 4.853, 18.859], [0.286, 6.288, 18.133], [6.829, 1.593, 20.741], [6.914, 4.711, 25.361], [1.344, 0.778, 11.312], [0.634, 7.41, 23.641], [5.762, 9.752, 24.327], [3.969, 6.196, 18.013], [6.856, 8.289, 21.542], [7.676, 2.576, 23.427], [4.243, 2.539, 21.251], [5.566, 6.996, 14.587], [1.235, 2.156, 18.787], [2.254, 2.372, 23.262], [10.645, 5.509, 20.533], [3.006, 0.444, 23.089], [6.328, 7.78, 24.497], [8.313, 9.083, 16.946], [10.108, 7.403, 19.745], [4.07, 1.89, 18.224], [6.648, 0.165, 22.71], [4.888, 3.996, 23.364], [0.216, 8.672, 15.756], [3.776, 6.441, 24.889], [3.116, 3.887, 22.402], [5.023, 7.771, 16.974], [3.124, 8.589, 20.377], [8.811, 9.167, 23.788], [10.155, 0.701, 23.232], [3.723, 7.697, 22.04], [9.167, 2.296, 25.466], [1.791, 3.359, 20.905], [2.103, 5.535, 22.854], [4.723, 1.187, 23.913], [0.934, 4.178, 19.12], [8.047, 7.329, 19.437], [8.444, 0.825, 24.348], [4.701, 7.137, 19.82], [10.481, 9.195, 22.504], [8.568, 3.952, 24.562], [0.84, 4.187, 16.878], [8.695, 4.36, 18.261], [3.702, -0.06, 21.264], [2.726, 7.568, 23.645], [1.721, 9.499, 23.393], [7.879, 2.88, 19.601], [2.954, 1.525, 19.801], [1.181, 0.7, 21.024], [6.343, 1.934, 15.452], [7.714, 0.8, 16.692], [6.745, 2.784, 17.787], [6.125, 9.899, 15.934], [4.948, 8.702, 15.246], [6.072, 6.659, 12.085], [7.036, 1.155, 12.755], [2.343, 6.497, 16.467], [1.81, 8.984, 17.229], [6.457, 9.698, 18.984], [10.186, 5.997, 15.572], [9.262, 2.015, 16.134], [9.073, 7.765, 15.671], [7.155, 2.941, 13.824], [9.51, 0.087, 12.491], [4.765, 2.69, 16.599], [7.176, 4.757, 17.262], [10.619, 8.964, 18.546], [8.572, 0.088, 14.842], [2.7, 7.746, 18.572], [5.965, 4.459, 13.477], [7.764, 9.988, 13.073], [7.81, 6.616, 16.637], [7.82, 4.245, 15.557], [2.443, 10.2, 18.937]]}, "run_times": ["melt and quench of 2 cells with the learned potential PET-MAD, 64 runs (170 atoms): 2,002 to 7,638 s each on 4 vCPUs (AMD EPYC, Intel Xeon).", "r²SCAN relaxation, 128 runs (170 atoms): 120 to 1,322 s each on 16 vCPUs (AMD EPYC, Intel Xeon).", "HSE06 single point, 4 runs (170 atoms): 693 to 792 s each on 16 vCPUs (AMD EPYC)."]}